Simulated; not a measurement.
{"formula": "MnAl2AsO8", "space_group": "Cmmm", "property": "plasma frequency and Fermi velocity", "method": {"name": "r²SCAN+U (U = 1.7 eV on Mn)", "program": "The DFT code and BoltzTraP2 26.3.1", "known_error": "In our tests on 28 metals, its plasma frequencies missed the measured ones by 13% in the median and were mostly too high, most of all in the magnets Fe and FeSn, at 1.7 and 2.6 times the measured."}, "notes": ["BoltzTraP2 interpolated the bands from 323 irreducible k-points. The sums over the Fermi surface are at 300 K, without spin–orbit coupling. The plasma frequency is Drude's, unscreened. All electrons are taken to have one mean free path λ, which isn't calculated. Correlations that make electrons heavier are left out.", "These figures depend on the U, and this method can leave a real Mott insulator metallic.", "These are the figures of the magnetic order that is given, and can change much with that order.", "The remaining notes are on the crystal's structure and ground state.", "r²SCAN+U can choose the wrong magnetic order, or give one to a crystal that really has none."], "caution": "The crystal's structure or ground state is in some doubt; see the notes after the results.", "structure": {"cell": {"a": 6.084, "b": 6.273, "c": 5.696}, "sites": [["Mn", "2a", 0, 0, 0], ["Al", "4l", 0, 0.5, 0.2516], ["As", "2d", 0, 0, 0.5], ["O", "4g", 0.3046, 0, 0], ["O", "4h", 0.2989, 0, 0.5], ["O", "8n", 0, 0.1927, 0.2572]], "relaxed_in": "r²SCAN+U (U = 1.7 eV on Mn)", "starting_structure": "a calculated one from the Alexandria database"}, "values": {"plasma_frequency_eV": 1.53, "rms_fermi_velocity_1e5_m_per_s": 1.84, "resistivity_times_mean_free_path_1e-16_ohm_m2": 40.6, "lowest_plasma_frequency_eV": 1.06, "highest_plasma_frequency_eV": 1.96, "resistivity_times_mean_free_path_along_best_axis_1e-16_ohm_m2": 25.9, "resistivity_times_mean_free_path_along_worst_axis_1e-16_ohm_m2": 73.8, "spin_polarisation_of_current_percent": 18}, "ground_state": {"method": "r²SCAN+U", "program": "dft", "energy_above_hull_meV_per_atom": 67, "magnetic_order": "ferromagnetic", "kind_of_order_is_decided_in_this_method": false}, "notes_on_the_results": {"notes": ["The plasma frequency is 1.96 eV along a, 1.45 along b and 1.06 along c, with a root mean square of 1.53.", "The resistivity times λ is 25.9 × 10⁻¹⁶ Ω m² along a, 46.2 along b and 73.8 along c, with a harmonic mean of 40.6.", "The mean plasma frequency is 1.18 eV for the majority spin and 0.98 eV for the minority spin, which add in squares. In these sums the two spins have 0.17 and 0.07 states per eV and atom, with root-mean-square velocities of 1.68 and 2.17 × 10⁵ m/s. With one relaxation time, the current's spin polarisation is 18%, in favour of the majority spin.", "The remaining notes are on the crystal's structure and ground state.", "The magnetic order is undecided, since the lowest states are too close to rank with confidence.", "The ground state's Fermi level lies about 0.7 eV below a gap of about 1.5 eV, with 1 hole between them for every 12 atoms.", "The crystal comes out as a metal with its U, which suits insulators: a U favours moments, and an order of charges or orbitals that would open a gap can be missed."]}, "run_times": {"this_property": ["r²SCAN+U single point with band energies, 3 runs (12 atoms, 768 k-points, spin-polarised): from 21 s (bands at 123 k-points) to 23 s (bands at 323 k-points) on 16 vCPUs (AMD EPYC), summing to 66 s.", "BoltzTraP2, band interpolation and Boltzmann transport, 2 runs (12 atoms, 8 bands): 4 s (123 irreducible k-points) and 5 s (323 irreducible k-points) on 4 vCPUs (Intel Xeon).", "Together these used 18 vCPU-minutes."]}}